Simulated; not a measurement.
{"formula": "CoP3O9", "space_group": "Pccn", "property": "orbital make-up of the electronic states", "method": {"name": "r²SCAN+U (U = 2.3 eV on Co), with Löwdin's projections of the states", "program": "our DFT code", "known_error": "In our tests on eleven compounds of Cr to Ni, VASP's U, which acts on other orbitals than our DFT code's, gave the d states 1 to 9 points more of the valence edge, in one made the lowest empty state another band's, and moved the d states' centre up by up to 0.4 eV and the anion's p down by up to 0.6 in the five where those were compared, while another choice of orbitals often changes a share by 10 to 60% of itself."}, "notes": ["Our DFT code projects the states on free atoms' orbitals, made orthogonal by Löwdin's method, and our own script averages over energy, so counts and shares are approximate.", "A shell's centre is the mean energy of the middle 80% of its filled states, over all its element's atoms, and its marks are the means around their 10% and 90% points. Its count includes its share of the bonds, so a formally empty shell has one too.", "Energies are from the valence-band top, and states are counted down to −12 eV. A shell may have gaps between its marks, so its centre is a mean and needn't be a level. Weight in a distant band can pull a mark far out, and the centre too.", "The U lowers the filled states of the shell that it acts on and raises the empty ones, so these figures depend on its size.", "The shares of the highest filled and the lowest empty state are means over any states that are degenerate with them. Those within 0.3 eV can differ, since a flatter band nearby can outweigh that state.", "The rest of the states lies in shells that aren't named, such as most elements' outer s, or in no orbital, as between the atoms. Most metals' empty p shells aren't projected on, so their neighbours' counts and shares take in part of that weight.", "The remaining notes are on the crystal's structure and ground state.", "In our tests on oxides, the gap in r²SCAN with a U missed measured ones by 0.5 eV on average, and was about as often too wide as too narrow.", "r²SCAN+U can choose the wrong magnetic order, or give one to a crystal that really has none."], "caution": "Some of these results are doubtful; see the notes after them.", "values": {"filled_shells": {"Co 3d": {"electrons_per_atom": 6.7, "centre_eV": -4.73, "lower_mark_eV": -7.3, "upper_mark_eV": -1.2}, "P 3p": {"electrons_per_atom": 1.1, "centre_eV": -5.86, "lower_mark_eV": -10.3, "upper_mark_eV": -1.8}, "O 2p": {"electrons_per_atom": 5.0, "centre_eV": -3.04, "lower_mark_eV": -7.6, "upper_mark_eV": -0.5}}, "shares_within_0.3_eV_of_the_valence_band_top_percent": {"O 2p": 89, "Co 3d": 8, "P 3p": 1, "the rest": 2}, "shares_within_0.3_eV_of_the_conduction_band_bottom_percent": {"Co 3d": 85, "O 2p": 13, "P 3p": 1, "the rest": 1}, "shares_of_the_highest_filled_state_percent": {"O 2p": 89, "Co 3d": 8, "the rest": 3}, "shares_of_the_lowest_empty_state_percent": {"Co 3d": 86, "O 2p": 12, "P 3p": 2, "the rest": 1}}, "structure": {"cell": {"a": 6.311, "b": 10.652, "c": 9.693}, "sites": [["Co", "4a", 0, 0, 0], ["P", "4c", 0.25, 0.25, 0.0727], ["P", "8e", 0.1393, 0.6321, 0.7941], ["O", "4d", 0.25, 0.75, 0.2207], ["O", "8e", 0.0892, 0.1911, 0.6767], ["O", "8e", 0.1116, 0.5298, 0.6914], ["O", "8e", 0.1532, 0.1506, 0.9842], ["O", "8e", 0.2468, 0.6006, 0.9264]], "relaxed_in": "r²SCAN+U (U = 2.3 eV on Co)", "starting_structure": "a calculated one from the Materials Project"}, "ground_state": {"method": "r²SCAN+U", "program": "our DFT code", "energy_above_hull_meV_per_atom": 0, "magnetic_order": "antiferromagnetic", "kind_of_order_is_decided_in_this_method": false}, "notes_on_the_results": {"notes": ["What a shell has below the lowest energy that is counted, as in the 2s bands of N, O and F, is left out, so its count can be short. That limit may run through a band here, so the marks and centres of P 3p may depend on it.", "The remaining notes are on the crystal's structure and ground state.", "The electrons with a U may settle in several states, and this is the lowest that a search found in this cell."]}, "run_times": {"this_property": ["Our DFT code, r²SCAN+U single point with density of states (52 atoms, 36 k-points, 324-point k-mesh for the density of states, spin-polarised): 5.4 min on 16 vCPUs (AMD EPYC)."]}}